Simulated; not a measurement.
{"formula": "Ti5SnSi2", "space_group": "I4/mcm", "property": "Bader charges", "method": {"name": "r²SCAN, with Bader's analysis of the density", "program": "our DFT code", "known_error": "In our tests on over 100 crystals, our DFT code's and VASP's mean charges of an element differed by 0.01 e in the median, and by about 0.3 e at most, in perchlorates, where our DFT code's match a calculation with all the electrons."}, "notes": ["A Bader charge is not an oxidation state: in a salt it's usually smaller, and in an alloy it also counts how the atoms share the space.", "Our own script averages the atoms' charges, and gives any maximum of the density on a bond between two like atoms of a non-metal or metalloid to those atoms.", "Electrons between the atoms, as in an electride, count as an atom's unless the density has a maximum there.", "The values leave out spin–orbit coupling.", "The remaining notes are on the crystal's structure and ground state.", "r²SCAN can give a metal moments that are too large, or that the real one lacks, and can choose the wrong order."], "values": {"mean_charges_e": {"Ti": 1.07, "Sn": -1.86, "Si": -1.74}, "mean_basin_volumes_Å3": {"Ti": 12.4, "Sn": 28.8, "Si": 21.1}}, "structure": {"cell": {"a": 6.682, "c": 11.927}, "sites": [["Ti", "4c", 0, 0, 0], ["Ti", "16l", 0.1639, 0.6639, 0.1427], ["Sn", "4a", 0, 0, 0.25], ["Si", "8h", 0.3696, 0.8696, 0]], "relaxed_in": "r²SCAN", "starting_structure": "a calculated one from the Alexandria database"}, "ground_state": {"method": "r²SCAN", "program": "our DFT code", "energy_above_hull_meV_per_atom": 34, "magnetic_order": "antiferromagnetic"}, "run_times": {"this_property": ["Our DFT code, r²SCAN single point with Bader charges (32 atoms, 216 k-points, spin-polarised): 75 s on 16 vCPUs (AMD EPYC)."]}}